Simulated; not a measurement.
{"formula": "Y2Ir2Zn", "space_group": "C2/c", "property": "Mössbauer parameters", "of": {"nucleus": "193Ir"}, "method": {"name": "r²SCAN", "program": "dft", "known_error": "These runs use's own PAW data, which differ from the ground state's."}, "notes": ["Spin–orbit coupling is left out, which can move the gradients at and beside Ir. In our tests it moved some heavy elements' by next to nothing, and Bi's in Bi₂Se₃ by over half."], "structure": {"cell": {"a": 9.998, "b": 5.395, "c": 7.802, "beta": 106.23}, "sites": [["Y", "8f", 0.1445, 0.1526, 0.1464], ["Ir", "8f", 0.1377, 0.3483, 0.5148], ["Zn", "4e", 0, 0.6339, 0.25]], "relaxed_in": "r²SCAN", "starting_structure": "a calculated one from the Alexandria database"}, "values": {"sites": {"Ir": {"isomer_shift_mm_per_s": 1.69, "quadrupole_splitting_mm_per_s": -5.43, "Vzz_1e21_V_per_m2": -33.7, "asymmetry": 0.53, "Vzz_axis": "towards a neighbouring Ir"}}}, "ground_state": {"method": "r²SCAN", "program": "dft", "energy_above_hull_meV_per_atom": 23, "magnetic_order": "none"}, "notes_on_the_results": {"notes": ["The parameters are for atoms at rest. Velocities are for the γ ray of 73 keV. The splitting has the sign of eQVzz, for the ground level's tabulated quadrupole moment Q of +751 mb (Stone, IAEA, INDC(NDS)-0833, 2021).", "By Löwdin's projections in the DFT code, Ir's d orbitals hold 8.23 electrons, and dxy + dx²−y² − (dxz + dyz)/2 − dz² is +0.19, with z along the axis of Vzz. These counts move charge from anions to cations, so they compare only between sites with like neighbours, and to about 0.03 electron. A positive imbalance makes Vzz more positive, but uneven p orbitals, which aren't counted, often outweigh it.", "The isomer shift is against Ir metal, from the density at the nucleus by a straight line that is fitted to the measured shifts of 7 sites. So few sites make the known error itself unsure, and five of them are complex ions, which we calculated in salts of our own choice.", "The remaining notes are on the crystal's structure and ground state.", "The crystal lies 23 meV per atom above another structure of this formula, one from OQMD in space group Immm."]}, "run_times": {"this_property": ["r²SCAN single point with electric field gradients (10 atoms, 1,920 k-points): 2.5 min on 16 vCPUs (Intel Xeon).", "r²SCAN single point with electric field gradients on a coarser k-mesh as a check (10 atoms, 1,008 k-points): 1.9 min on 4 vCPUs (Intel Xeon).", "r²SCAN single point (10 atoms, 486 k-points): 19 s on 16 vCPUs (AMD EPYC).", "Together these used 52 vCPU-minutes."]}}